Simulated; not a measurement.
{"formula": "Ca2VO4", "space_group": "I-42d", "property": "Raman spectrum", "method": {"name": "harmonic modes at Γ, from force constants by displacements in r²SCAN+U", "program": "The DFT code, with our own scripts for the modes and their symmetries", "known_error": "In our tests on 11 magnets with a gap, ten of them with a U, half of 62 measured Raman lines were met within 1.2%, and nine in ten within 3.8%."}, "notes": ["Only a few kinds of bond are examined in naming a mode's motion, so it may also stretch others.", "Scattering by magnons is left out.", "The remaining notes are on the crystal's structure and ground state.", "r²SCAN+U can choose the wrong magnetic order, or give one to a crystal that really has none.", "A U can give moments to a compound with one d electron that really has none, as it does the metal SrVO₃, and VO₂, whose ions really pair."], "caution": "The crystal's structure or ground state is in some doubt; see the notes after the results.", "structure": {"cell": {"a": 7.751, "c": 6.94}, "sites": [["Ca", "8d", 0.2878, 0.25, 0.125], ["V", "4a", 0, 0, 0], ["O", "16e", 0.0411, 0.2053, 0.888]], "relaxed_in": "r²SCAN+U (U = 1 eV on V)", "starting_structure": "a calculated one from the Alexandria database"}, "values": {"lines_allowed_by_symmetry": 24, "strongest_line_cm-1": null, "strongest_line_percent_of_area": null, "strongest_line_efficiency_1e-9_per_cm_per_sr": null, "total_efficiency_1e-9_per_cm_per_sr": null, "lines": [{"frequency_cm-1": 81, "symmetry": "B1", "kinetic_energy_and_motion": "V 56%, Ca 25%, O 19%; shifts VO₄ groups"}, {"frequency_cm-1": 131, "symmetry": "E", "kinetic_energy_and_motion": "V 41%, Ca 36%, O 23%; shifts VO₄ groups"}, {"frequency_cm-1": 136, "symmetry": "B2", "kinetic_energy_and_motion": "Ca 65%, V 25%"}, {"frequency_cm-1": 183, "symmetry": "E", "kinetic_energy_and_motion": "O 65%, Ca 34%; turns VO₄ groups"}, {"frequency_cm-1": 187, "symmetry": "A1", "kinetic_energy_and_motion": "Ca 83%, O 17%"}, {"frequency_cm-1": 194, "symmetry": "E", "kinetic_energy_and_motion": "O 70%, Ca 23%; turns VO₄ groups"}, {"frequency_cm-1": 218, "symmetry": "B2", "kinetic_energy_and_motion": "O 78%; bends VO₄ groups"}, {"frequency_cm-1": 243, "symmetry": "B1", "kinetic_energy_and_motion": "Ca 72%"}, {"frequency_cm-1": 250, "symmetry": "E", "kinetic_energy_and_motion": "Ca 64%, O 27%"}, {"frequency_cm-1": 259, "symmetry": "A1", "kinetic_energy_and_motion": "O 100%; bends VO₄ groups"}, {"frequency_cm-1": 266, "symmetry": "B2", "kinetic_energy_and_motion": "Ca 76%"}, {"frequency_cm-1": 307, "symmetry": "E", "kinetic_energy_and_motion": "O 50%, Ca 36%"}, {"frequency_cm-1": 331, "symmetry": "E", "kinetic_energy_and_motion": "O 50%, Ca 46%"}, {"frequency_cm-1": 344, "symmetry": "A1", "kinetic_energy_and_motion": "O 83%, Ca 17%; turns VO₄ groups"}, {"frequency_cm-1": 348, "symmetry": "B1", "kinetic_energy_and_motion": "O 85%; bends VO₄ groups"}, {"frequency_cm-1": 401, "symmetry": "E", "kinetic_energy_and_motion": "O 71%, V 16%; bends VO₄ groups"}, {"frequency_cm-1": 404, "symmetry": "B2", "kinetic_energy_and_motion": "O 91%; bends VO₄ groups"}, {"frequency_cm-1": 463, "symmetry": "E", "kinetic_energy_and_motion": "O 84%; bends VO₄ groups"}, {"frequency_cm-1": 472, "symmetry": "B1", "kinetic_energy_and_motion": "O 96%; bends VO₄ groups"}, {"frequency_cm-1": 606, "symmetry": "B1", "kinetic_energy_and_motion": "O 86%; stretches V–O antisymmetrically"}, {"frequency_cm-1": 614, "symmetry": "B2", "kinetic_energy_and_motion": "O 75%, V 24%; stretches V–O antisymmetrically"}, {"frequency_cm-1": 674, "symmetry": "E", "kinetic_energy_and_motion": "O 66%, V 33%; stretches V–O antisymmetrically"}, {"frequency_cm-1": 681, "symmetry": "E", "kinetic_energy_and_motion": "O 63%, V 35%; stretches V–O antisymmetrically"}, {"frequency_cm-1": 743, "symmetry": "A1", "kinetic_energy_and_motion": "O 100%; stretches V–O symmetrically"}], "optical_modes_by_where_symmetry_allows_them": {"Raman": "4A1 + 5B1", "Raman and infrared": "5B2 + 10E", "neither Raman nor infrared": "5A2"}}, "ground_state": {"method": "r²SCAN+U", "program": "dft", "energy_above_hull_meV_per_atom": 56, "magnetic_order": "antiferromagnetic"}, "notes_on_the_results": {"notes": ["The lines' areas aren't calculated. The DFT code gives a magnet's only in a GGA, and in PBEsol without a U this one has no gap, or almost none.", "A separate calculation of its harmonic spectrum, by frozen waves, found no imaginary mode at its own wavevectors.", "The remaining notes are on the crystal's structure and ground state.", "Another structure of this formula, one built by analogy with a form of Ca₂MnO₄, in space group I4_1/acd, lies 44 meV per atom below the crystal."]}, "run_times": {"this_property": ["r²SCAN+U finite-difference Γ-point phonons with their ground state (14 atoms, 5×5×5 k-mesh, spin-polarised): 4.1 min on 16 vCPUs (AMD EPYC).", "PBEsol single point (14 atoms, 45 k-points, spin-polarised): 18 s on 4 vCPUs (Intel Xeon).", "Together these used 67 vCPU-minutes."]}}